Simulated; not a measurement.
{"series": "Responses to fields and strains: ZrO2 with 2 Lu on cation sites and 1 anion vacancy, in a cell of 32 formula units, as a (111) film", "what_changes": "the strain", "about": "These values are gathered from the members' own records, and the series may have further members that aren't given here. A pair of members is compared in the methods that have both. The methods disagree on it if two put it in opposite orders, each by more than any stated margin, and it's otherwise too close to tell if one is within that margin. Signs are counted likewise. A percentage is null where the mean size is within the margin. Agreement between methods doesn't show that they're right.", "quantities": [{"quantity": "the polar phase's static permittivity normal to the film", "methods_and_checks": ["DFT, for one domain at 0 K, from structures that the learned potential PET-MAD proposed. Each functional has its own relaxations. Against measurements, the static permittivity of stress-free cells in r²SCAN+rVV10 had errors of −31 to +145% (8 values) in HfO2 and its alloys and −11 to +27% (6 values) in ZrO2 and its alloys."], "members": [{"member": "-2%", "r²SCAN+rVV10": 24.4, "r²SCAN": 25.1, "PBEsol": 25.7, "LDA": 24.2}, {"member": "0%", "r²SCAN+rVV10": 24.6, "r²SCAN": 25.3, "PBEsol": 25.8, "LDA": 24.4}, {"member": "2%", "r²SCAN+rVV10": 27.8, "r²SCAN": 28.8, "PBEsol": 29.3, "LDA": 27.7}], "agreement": {"margin": 0.3, "all methods": {"on_each_member's_sign": {"agree": 3, "disagree": 0}, "on_each_pair's_order": {"agree": 2, "disagree": 0, "too_close_to_tell": 1}}, "r²SCAN against r²SCAN+rVV10": {"on_each_member's_sign": {"agree": 3, "disagree": 0}, "on_each_pair's_order": {"agree": 2, "disagree": 0, "too_close_to_tell": 1}, "mean_difference": 0.8, "mean_absolute_difference_as_percent_of_the_mean_size": 3.1, "mean_absolute_difference_in_changes_between_members_as_percent_of_their_mean_size": 8.8}, "PBEsol against r²SCAN+rVV10": {"on_each_member's_sign": {"agree": 3, "disagree": 0}, "on_each_pair's_order": {"agree": 2, "disagree": 0, "too_close_to_tell": 1}, "mean_difference": 1.33, "mean_absolute_difference_as_percent_of_the_mean_size": 5.2, "mean_absolute_difference_in_changes_between_members_as_percent_of_their_mean_size": 8.8}, "LDA against r²SCAN+rVV10": {"on_each_member's_sign": {"agree": 3, "disagree": 0}, "on_each_pair's_order": {"agree": 2, "disagree": 0, "too_close_to_tell": 1}, "mean_difference": -0.167, "mean_absolute_difference_as_percent_of_the_mean_size": 0.7, "mean_absolute_difference_in_changes_between_members_as_percent_of_their_mean_size": 2.9}}}, {"quantity": "the polar phase's e33, in C/m²", "methods_and_checks": ["DFT, for one domain at 0 K, from structures that the learned potential PET-MAD proposed. Each functional has its own relaxations. Signs are for an axis along the polarisation, as counted from the fluorite structure. This quantity wasn't checked against measurements in HfO2 or ZrO2."], "members": [{"member": "-2%", "r²SCAN+rVV10": -1.94, "r²SCAN": -1.63, "PBEsol": -1.8, "LDA": -2.19}, {"member": "0%", "r²SCAN+rVV10": -1.36, "r²SCAN": -1.17, "PBEsol": -1.26, "LDA": -1.48}, {"member": "2%", "r²SCAN+rVV10": -1.27, "r²SCAN": -1.27, "PBEsol": -1.2, "LDA": -1.18}], "agreement": {"margin": 0.015, "all methods": {"on_each_member's_sign": {"agree": 3, "disagree": 0}, "on_each_pair's_order": {"agree": 2, "disagree": 1}}, "r²SCAN against r²SCAN+rVV10": {"on_each_member's_sign": {"agree": 3, "disagree": 0}, "on_each_pair's_order": {"agree": 2, "disagree": 1}, "mean_difference": 0.167, "mean_absolute_difference_as_percent_of_the_mean_size": 10.9, "mean_absolute_difference_in_changes_between_members_as_percent_of_their_mean_size": 46.3}, "PBEsol against r²SCAN+rVV10": {"on_each_member's_sign": {"agree": 3, "disagree": 0}, "on_each_pair's_order": {"agree": 3, "disagree": 0}, "mean_difference": 0.103, "mean_absolute_difference_as_percent_of_the_mean_size": 6.8, "mean_absolute_difference_in_changes_between_members_as_percent_of_their_mean_size": 10.4}, "LDA against r²SCAN+rVV10": {"on_each_member's_sign": {"agree": 3, "disagree": 0}, "on_each_pair's_order": {"agree": 3, "disagree": 0}, "mean_difference": -0.0933, "mean_absolute_difference_as_percent_of_the_mean_size": 10.1, "mean_absolute_difference_in_changes_between_members_as_percent_of_their_mean_size": 50.7}}}, {"quantity": "the polar phase's d33 with its plane clamped, in pm/V", "methods_and_checks": ["DFT, for one domain at 0 K, from structures that the learned potential PET-MAD proposed. Each functional has its own relaxations. Signs are for an axis along the polarisation, as counted from the fluorite structure. This quantity wasn't checked against measurements in HfO2 or ZrO2."], "members": [{"member": "-2%", "r²SCAN+rVV10": -3.4, "r²SCAN": -3.52, "PBEsol": -3.25, "LDA": -3.01}, {"member": "0%", "r²SCAN+rVV10": -1.63, "r²SCAN": -1.7, "PBEsol": -1.46, "LDA": -1.13}, {"member": "2%", "r²SCAN+rVV10": 1.44, "r²SCAN": 1.43, "PBEsol": 1.84, "LDA": 2.44}], "agreement": {"margin": 0.05, "all methods": {"on_each_member's_sign": {"agree": 3, "disagree": 0}, "on_each_pair's_order": {"agree": 3, "disagree": 0}}, "r²SCAN against r²SCAN+rVV10": {"on_each_member's_sign": {"agree": 3, "disagree": 0}, "on_each_pair's_order": {"agree": 3, "disagree": 0}, "mean_difference": -0.0667, "mean_absolute_difference_as_percent_of_the_mean_size": 3.1, "mean_absolute_difference_in_changes_between_members_as_percent_of_their_mean_size": 2.3}, "PBEsol against r²SCAN+rVV10": {"on_each_member's_sign": {"agree": 3, "disagree": 0}, "on_each_pair's_order": {"agree": 3, "disagree": 0}, "mean_difference": 0.24, "mean_absolute_difference_as_percent_of_the_mean_size": 11.1, "mean_absolute_difference_in_changes_between_members_as_percent_of_their_mean_size": 5.2}, "LDA against r²SCAN+rVV10": {"on_each_member's_sign": {"agree": 3, "disagree": 0}, "on_each_pair's_order": {"agree": 3, "disagree": 0}, "mean_difference": 0.63, "mean_absolute_difference_as_percent_of_the_mean_size": 29.2, "mean_absolute_difference_in_changes_between_members_as_percent_of_their_mean_size": 12.6}}}, {"quantity": "the tetragonal phase's static permittivity normal to the film, with its fourfold axis at about 55° to the film's normal", "methods_and_checks": ["DFT, for one domain at 0 K, from structures that the learned potential PET-MAD proposed. Each functional has its own relaxations. Against measurements, the static permittivity of stress-free cells in r²SCAN+rVV10 had errors of −31 to +145% (8 values) in HfO2 and its alloys and −11 to +27% (6 values) in ZrO2 and its alloys."], "members": [{"member": "-2%", "note": "In r²SCAN the tetragonal cell has distorted with the cell's own period, and only 76% of the Hf and Zr that could have eight bonds keep them. That can halve its permittivity. The other methods are in a less distorted form.", "r²SCAN+rVV10": 44.7, "r²SCAN": 51.8, "PBEsol": 45.8, "LDA": 42.7}, {"member": "0%", "r²SCAN+rVV10": 39.6, "r²SCAN": 43.7, "PBEsol": 41.5, "LDA": 34.6}, {"member": "2%", "note": "In r²SCAN+rVV10, r²SCAN and PBEsol the tetragonal cell has distorted with the cell's own period, and only 38 to 69% of the Hf and Zr that could have eight bonds keep them. That can halve its permittivity. The other methods are in a less distorted form.", "r²SCAN+rVV10": 27.8, "r²SCAN": 30.6, "PBEsol": 28.9, "LDA": 27.2}], "agreement": {"margin": 0.4, "all methods": {"on_each_member's_sign": {"agree": 3, "disagree": 0}, "on_each_pair's_order": {"agree": 3, "disagree": 0}}, "r²SCAN against r²SCAN+rVV10": {"on_each_member's_sign": {"agree": 3, "disagree": 0}, "on_each_pair's_order": {"agree": 3, "disagree": 0}, "mean_difference": 4.67, "mean_absolute_difference_as_percent_of_the_mean_size": 12.5, "mean_absolute_difference_in_changes_between_members_as_percent_of_their_mean_size": 25.4}, "PBEsol against r²SCAN+rVV10": {"on_each_member's_sign": {"agree": 3, "disagree": 0}, "on_each_pair's_order": {"agree": 3, "disagree": 0}, "mean_difference": 1.37, "mean_absolute_difference_as_percent_of_the_mean_size": 3.7, "mean_absolute_difference_in_changes_between_members_as_percent_of_their_mean_size": 4.7}, "LDA against r²SCAN+rVV10": {"on_each_member's_sign": {"agree": 3, "disagree": 0}, "on_each_pair's_order": {"agree": 3, "disagree": 0}, "mean_difference": -2.53, "mean_absolute_difference_as_percent_of_the_mean_size": 6.8, "mean_absolute_difference_in_changes_between_members_as_percent_of_their_mean_size": 26.0}}}]}